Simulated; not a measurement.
{"formula": "La3RhIr2Sn3", "space_group": "P-62m", "property": "relaxed structure and formation energy", "method": {"name": "r²SCAN", "program": "our DFT code", "known_error": "On alloys and other crystals with few anions or none in our tests, it missed measured formation enthalpies by 0.05 eV per atom and volumes by 1.5% on average. Its competing phases and elements may have used one too. Put on one zero, their energies agreed within 0.13 meV per atom in nine of ten, but about one magnetic run in fifty ended in another state."}, "notes": ["A learned potential took the relaxation's first steps, and DFT finished it. No distortion of lower symmetry was looked for, except any that an order of spins or orbitals brings, so the crystal may be unstable against one.", "The values with spin–orbit coupling rest on a further run, with no atom moved. All the others leave it out. In our tests on six compounds, our DFT code and VASP differed by 0.01 eV per atom on average in the coupling's effect on the formation energy.", "The hull is built from a list of measured and predicted phases of these elements, in the same method. Most of those were relaxed by a learned potential and then loosely by DFT, which in a few left the potential's cell as it was.", "In our tests the cohesive energies of 22 transition metals missed by 0.4 eV per atom on average, and a compound carries its elements' errors in proportion.", "The states at the Fermi level are averaged over about 0.1 eV.", "The formation energy is relative to double hcp La, fcc Rh, fcc Ir and grey Sn.", "Our list of phases has no other structure of this formula, so none was compared.", "r²SCAN puts grey tin, the reference for Sn, about 0.1 eV per atom too far below white tin, the metal (against the real difference in Mehl et al., arXiv:2010.07168). So a metal's formation energy can be about 0.1 eV too high for each Sn atom, as our fit to measured intermetallics also finds, with a wide scatter. That changes its energy above the hull only where elemental Sn is a competing phase."], "values": {"formation_energy_eV_per_atom": -0.901, "energy_above_hull_meV_per_atom": 1, "cohesive_energy_eV_per_atom": 5.49, "band_gap_eV": 0.0, "states_at_fermi_level_per_eV_per_atom": 0.76, "unenhanced_sommerfeld_coefficient_mJ_per_K2_per_mol_of_atoms": 1.8, "density_g_per_cm3": 10.09, "volume_Å3_per_atom": 23.04, "magnetic_order": "none", "formation_energy_with_spin_orbit_eV_per_atom": -0.889, "band_gap_with_spin_orbit_eV": 0.0, "states_at_fermi_level_with_spin_orbit_per_eV_per_atom": 0.68, "dimensions_of_bonding": 3, "is_polar": false, "nearest_neighbours_Å": {"Rh–Sn": 2.81, "Ir–Sn": 2.89, "La–Ir": 3.1}, "neighbours": {"La": "4 Ir at 3.10 Å, 1 Rh at 3.14 Å, 6 Sn (2 at 3.30 and 4 at 3.46 Å) and 4 La at 3.91 Å", "Rh": "6 Sn at 2.81 Å and 3 La at 3.14 Å", "Ir": "3 Sn at 2.89 Å and 6 La at 3.10 Å", "Sn": "2 Rh at 2.81 Å, 2 Ir at 2.89 Å, 2 Sn at 3.19 Å and 6 La (2 at 3.30 and 4 at 3.46 Å)"}, "lowest_mixture_of_other_formulas": [{"formula": "LaIrSn", "space_group": "P-62m", "share_of_atoms": 0.667, "formation_energy_eV_per_atom": -0.883, "structure_is_from": "the Materials Project"}, {"formula": "LaRhSn", "space_group": "P-62m", "share_of_atoms": 0.333, "formation_energy_eV_per_atom": -0.937, "structure_is_from": "the Materials Project"}], "energy_above_that_mixture_meV_per_atom": 1}, "structure": {"cell": {"a": 7.514, "c": 4.242}, "sites": [["La", "3f", 0.4181, 0, 0], ["Rh", "1a", 0, 0, 0], ["Ir", "2d", "1/3", "2/3", 0.5], ["Sn", "3g", 0.7551, 0, 0.5]], "relaxed_in": "r²SCAN", "before_relaxation": {"source": "a calculated one from the Open Quantum Materials Database", "space_group": "P-62m", "cell": {"a": 7.535, "c": 4.255}, "sites": [["La", "3f", 0.416, 0, 0], ["Rh", "1a", 0, 0, 0], ["Ir", "2d", "1/3", "2/3", 0.5], ["Sn", "3g", 0.7533, 0, 0.5]]}}, "notes_on_the_results": {"notes": ["The relaxed crystal is itself among the listed phases, one from OQMD.", "No lower state came from starting with parallel spins."]}, "run_times": {"relaxation_and_ground_state": ["The learned potential PET-MAD, first guess at the structure, which DFT may not use (9 atoms): 15 s on 4 vCPUs (AMD EPYC).", "Our DFT code, r²SCAN single point, 5 runs (9 atoms): from 13 s (225 k-points, light settings) to 40 s (225 k-points, spin-polarised, light settings) on 4 vCPUs (AMD EPYC), summing to 2.3 min.", "Our DFT code, r²SCAN relaxation (9 atoms, 225 k-points, 4 steps): 30 s on 4 vCPUs (AMD EPYC).", "Our DFT code, r²SCAN single point with band energies (9 atoms, 243 k-points, bands at 120 k-points): 16 s on 16 vCPUs (AMD EPYC).", "Our DFT code, r²SCAN single point with density of states (9 atoms, 112 k-points, 896-point k-mesh for the density of states): 26 s on 4 vCPUs (AMD EPYC).", "Our DFT code, r²SCAN+SOC single point with density of states (9 atoms, 112 k-points, 896-point k-mesh for the density of states): 40 s on 16 vCPUs (AMD EPYC).", "Together these used 29 vCPU-minutes."]}}